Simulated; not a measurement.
{"formula": "C16H15N3O2S", "space_group": "P-1", "property": "Bader charges", "method": {"name": "r²SCAN+rVV10, with Bader's analysis of the density", "program": "our DFT code", "known_error": "In our tests on over 100 crystals, our DFT code's and VASP's mean charges of an element differed by 0.01 e in the median, and by about 0.3 e at most, in perchlorates, where our DFT code's match a calculation with all the electrons."}, "notes": ["Sites are numbered by element in the order of the structure's list, and are given only where an element's atoms differ by 0.05 e or more.", "A Bader charge is not an oxidation state: in a salt it's usually smaller, and in an alloy it also counts how the atoms share the space.", "Our own script averages the atoms' charges, and gives any maximum of the density on a bond between two like atoms of a non-metal or metalloid to those atoms.", "The remaining notes are on the crystal's structure and ground state.", "In a crystal of molecules, the gap in r²SCAN+rVV10 was typically 35 to 45% narrower than by G₀W₀ in our tests."], "caution": "The crystal's structure or ground state is in some doubt; see the notes after the results.", "values": {"mean_charges_e": {"C": 0.08, "H": 0.09, "O": -1.38, "N": -1.02, "S": 3.2}, "charges_of_unlike_sites_e": {"C1": -0.03, "C2": 0.0, "C3": -0.03, "C4": 0.0, "C5": -0.03, "C6": 0.67, "C7": -0.03, "C8": 0.0, "C9": -0.21, "C10": -0.03, "C11": 0.33, "C12": -0.03, "C13": -0.02, "C14": -0.03, "C15": 0.0, "C16": 0.66, "H1": 0.06, "H2": 0.05, "H3": 0.1, "H4": 0.12, "H5": 0.47, "H6": 0.05, "H7": 0.01, "H8": 0.02, "H9": 0.07, "H10": 0.12, "H11": 0.07, "H12": 0.04, "H13": 0.1, "H14": 0.05, "H15": 0.06, "N1": -1.39, "N2": -0.84, "N3": -0.83}, "mean_basin_volumes_Å3": {"C": 10.1, "H": 6.3, "O": 18.4, "N": 13.7, "S": 5.4}}, "structure": {"cell": {"a": 8.148, "b": 8.056, "c": 10.557, "alpha": 91.15, "beta": 91.48, "gamma": 86.05}, "sites": [["C", "2i", -0.0675, 0.1446, 0.1275], ["C", "2i", 0.1405, 0.7616, 0.9706], ["C", "2i", -0.0377, 0.3088, 0.9446], ["C", "2i", 0.1036, 0.1189, 0.1414], ["C", "2i", 0.3243, 0.7415, -0.0145], ["C", "2i", 0.1662, 0.0154, 0.2445], ["C", "2i", 0.133, 0.2869, 0.9588], ["C", "2i", 0.2624, 0.416, 0.3516], ["C", "2i", 0.2981, 0.3159, 0.4555], ["C", "2i", 0.2047, 0.1922, 0.056], ["C", "2i", 0.3615, 0.0924, 0.6764], ["C", "2i", 0.4125, 0.6847, 0.5821], ["C", "2i", 0.3906, 0.4641, 0.2798], ["C", "2i", 0.4474, 0.5854, 0.6863], ["C", "2i", 0.4606, 0.2611, 0.4908], ["C", "2i", 0.4984, 0.1536, 0.5998], ["H", "2i", 0.1435, 0.9122, 0.805], ["H", "2i", -0.0898, 0.3823, 0.8666], ["H", "2i", 0.0759, 0.9631, 0.3039], ["H", "2i", 0.1354, 0.4548, 0.3282], ["H", "2i", 0.2078, -0.0094, 0.5378], ["H", "2i", 0.3657, 0.8026, 0.0732], ["H", "2i", 0.3682, 0.6102, 0.9891], ["H", "2i", 0.3833, 0.7967, 0.9065], ["H", "2i", 0.3409, 0.1727, 0.7601], ["H", "2i", 0.2858, 0.7182, 0.5545], ["H", "2i", 0.3459, 0.5445, 0.7392], ["H", "2i", 0.2084, 0.3459, 0.892], ["H", "2i", 0.4001, 0.969, 0.711], ["H", "2i", 0.3641, 0.542, 0.1984], ["H", "2i", 0.3371, 0.1732, 0.0673], ["O", "2i", 0.0044, 0.7728, 0.5353], ["O", "2i", 0.1126, 0.377, 0.6507], ["N", "2i", 0.2049, 0.0827, 0.6064], ["N", "2i", 0.3216, 0.9842, 0.268], ["N", "2i", 0.3479, 0.8855, 0.373], ["S", "2i", 0.1337, 0.2596, 0.5467]], "relaxed_in": "r²SCAN+rVV10", "starting_structure": "a measured one from the Crystallography Open Database"}, "ground_state": {"method": "r²SCAN+rVV10", "program": "our DFT code", "energy_above_hull_meV_per_atom": 256, "magnetic_order": "none"}, "notes_on_the_results": {"notes": ["The remaining notes are on the crystal's structure and ground state.", "The crystal's relaxation moved far from the starting structure.", "Its volume ends 9% smaller than in the measured structure from which it began. The calculation leaves out thermal and zero-point expansion."]}, "run_times": {"this_property": ["Our DFT code, r²SCAN+rVV10 single point with Bader charges (74 atoms, 60 k-points): 73 s on 16 vCPUs (Intel Xeon)."]}}